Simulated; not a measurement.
{"formula": "InAlO3", "space_group": "P6_3/mmc", "property": "point defect", "of": {"defect": "Si on Al's site"}, "method": {"name": "r²SCAN supercell at one k-point, searched from several starting structures in PBEsol, corrected for its size, and set against HSE06's band edges", "program": "VASP 6.6.1, with our DFT code for the band edges and the permittivity, and pydefect 0.10.1 for the correction", "known_error": "Twenty donors' levels were 0.15 eV from measured ones on average, but the seven deeper than 0.1 eV were 0.4 off and the worst 1.4; formation energies were 0.5 eV off for Schottky and Frenkel pairs, nearly all in halides, and a like calculation of neutral oxygen vacancies was 0.8 eV off."}, "notes": ["Charges from +1 to −1 were calculated, in a supercell of 90 atoms whose images lie 9.8 Å apart. There, at one mean-value k-point, away from Γ, VASP relaxed eleven defect structures with PBEsol, and then, with r²SCAN, the best at each charge that the defect held. A relaxation stops, often at its first step in the second functional, once it is predicted to gain under 4 meV more in the first or 8 meV in the second, and that gain is counted. One that runs out of steps may have up to 50 meV left. The size correction (after Kumagai and Oba) uses a static permittivity of 8.9 to 11.7 by axis.", "The remaining notes are on the crystal's structure and ground state.", "The gap in r²SCAN is typically 20 to 30% too narrow, by our tests."], "caution": "Some of these results are doubtful; see the notes after them.", "structure": {"cell": {"a": 3.251, "c": 11.871}, "sites": [["In", "2a", 0, 0, 0], ["Al", "2c", "1/3", "2/3", 0.25], ["O", "2b", 0, 0, 0.25], ["O", "4f", "1/3", "2/3", 0.0917]], "relaxed_in": "r²SCAN", "starting_structure": "a calculated one from the Materials Project"}, "values": {"host_band_gap_eV": 4.05, "stable_charges": [1, 0], "transition_levels": [{"charges": "+1/0", "above_valence_band_eV": 4.01, "below_conduction_band_eV": 0.04, "kind": "shallow donor"}], "formation_energy_with_fermi_level_at_valence_band_top_eV": {"+1": -1.96, "0": 2.05}, "formation_energy_with_fermi_level_in_mid_gap_eV": 0.07, "growth_for_these_energies": {"favours_the_defect": "most", "chemical_potentials_from_elements_at_0_K_eV": {"Si": -3.05, "Al": -3.67}, "in_equilibrium_with": ["the phases into which the crystal would decompose, in its place", "solid Al₂O₃ from the Materials Project", "solid In₂O₃ from the Materials Project", "solid InO from Alexandria", "solid In₂Si₂O₇ from the Materials Project"]}}, "ground_state": {"method": "r²SCAN", "program": "our DFT code", "energy_above_hull_meV_per_atom": 32, "magnetic_order": "none"}, "notes_on_the_results": {"notes": ["Aligned by the mean electrostatic potential, HSE06's valence-band top lies 0.84 eV below r²SCAN's, and its conduction-band bottom 0.17 eV above r²SCAN's, whose gap is 3.05 eV with the supercell's settings. Unless it is said below, a deep level stays put while those edges move, so its depth changes by that edge's shift.", "The level (+1/0) is shallow: no deeper state of its electron was found by a search that began in PBEsol, and a hydrogen-like model with a calculated band mass of 0.3 free-electron masses binds it by roughly 0.042 eV.", "At a charge of +1, it has 5 O at 1.74 to 1.81 Å, where Al had 5 O at 1.88 Å.", "These energies put the crystal 32 meV per atom above its competing phases of other formulas, so it is taken as level with them, which narrows the chemical potentials' range or fixes them.", "At a charge of −1 the extra electrons spread widely from each of the search's usual starting structures that settled in PBEsol, whose conduction band lies too low. So four distorted starting structures were relaxed again at a k-point where that band lies 1.21 eV higher. The lowest structure that kept those electrons localised was relaxed in r²SCAN at the usual k-point, and kept them there too.", "With the Fermi level at the valence-band top, the formation energy is 8.05 eV at a charge of −1. By these runs that charge is never stable, and in a larger cell the defect may not keep it.", "O₂ is taken as no richer than at 1000 K and 1 bar, and all else is at 0 K. With the Fermi level less than 1.96 eV above the valence-band top its energy is below zero, so it would form until it had pushed the Fermi level back.", "Only the nearest neighbours are listed, so longer bonds may be left out. HSE06 often makes so wide a gap too narrow, by a few tenths of an eV or, in the widest, by over 2 eV, so levels may lie further from one edge or both than is given, and one just inside the true gap may be missed. The edges' error also passes into the formation energies of charged states, and of those with a shallow or localised carrier.", "The remaining notes are on the crystal's structure and ground state.", "An estimate puts this formula's other structure higher. It rests on a stored DFT result in our DFT code's r²SCAN+rVV10, shifted by a fit to the scale of our DFT code's r²SCAN. Only the shift depends on a structure that a learned potential relaxed."]}, "run_times": {"this_property": ["Our DFT code, r²SCAN single point (10 atoms, 98 k-points): 3 s on 4 vCPUs (AMD EPYC 9R45).", "Our DFT code, HSE06 single point with band energies (10 atoms, 72 k-points, bands at 1 k-point): 7 s on 16 vCPUs (AMD EPYC).", "Our DFT code, r²SCAN single point with band energies (10 atoms, 243 k-points, bands at 4 k-points): 6 s on 4 vCPUs (AMD EPYC 7R13).", "Our DFT code, r²SCAN DFPT Γ-point phonons, permittivity and Born charges with their ground state (10 atoms, 98 k-points, further k-points of its own for the field's response): 20 s on 4 vCPUs (AMD EPYC 9R45).", "pydefect, finite-size charge corrections, 12 runs: 2 s each on 4 vCPUs (Intel Xeon), summing to 24 s.", "Its runs, timed or not, include those on the perfect crystal, and any on an element, but not those behind its hull of competing phases."]}}